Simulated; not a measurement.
{"formula": "C12H12NaO12Y", "space_group": "C222_1", "property": "effective masses", "method": {"name": "r²SCAN+rVV10 without spin–orbit coupling or phonons, as the bare bands' conductivity masses, averaged over each edge's carriers at 300 K", "program": "The DFT code and BoltzTraP2 26.3.1"}, "notes": ["The layers lie in the ac plane.", "A carrier's mass is the harmonic mean over directions.", "The distance to the next band is the least at one k-point, among the states within 0.1 eV of the edge.", "A density-of-states mass gives the effective density of states at 300 K, and can lie under the conductivity mass where a band isn't parabolic.", "Values are capped at 50 mₑ. A heavier mass is only rough, and the interpolation's noise can make it far too light.", "Coordinates of k are in the reciprocal axes of the conventional cell.", "The remaining notes are on the crystal's structure and ground state.", "The gap in r²SCAN+rVV10 is typically 20 to 30% too narrow, by our tests."], "caution": "Some of these results are doubtful; see the notes after them.", "values": {"electron_mass_mₑ": 3.5, "electron_masses_by_direction_mₑ": {"along c": 1.9, "along a": 3.2, "along b": "over 50"}, "electron_mass_within_layers_mₑ": 2.4, "electron_density_of_states_mass_mₑ": 3.1, "effective_density_of_conduction_states_at_300_K_per_cm3": 1.4e+20, "conduction_bottom_at": "zone-boundary point k = (0, 1, 0)", "distance_to_the_next_conduction_band_eV": 0.52, "hole_mass_mₑ": 3.1, "hole_masses_by_direction_mₑ": {"along c": 1.0, "along a": "over 50", "along b": "over 50"}, "hole_mass_within_layers_mₑ": 2.0, "hole_density_of_states_mass_mₑ": 5.5, "effective_density_of_valence_states_at_300_K_per_cm3": 3.3e+20, "valence_top_at": "zone-boundary point k = (0, 1, 0)", "distance_to_the_next_valence_band_eV": 0.27}, "structure": {"cell": {"a": 6.786, "b": 30.297, "c": 7.394}, "sites": [["Na", "4b", 0, 0.1416, 0.25], ["Y", "4b", 0, 0.6955, 0.25], ["H", "8c", 0.12, 0.1038, 0.5959], ["H", "8c", 0.1082, 0.0985, 0.912], ["H", "8c", 0.1107, 0.3496, 0.3831], ["H", "8c", 0.1846, 0.0515, 0.2426], ["H", "8c", 0.1847, 0.0306, 0.7616], ["H", "8c", 0.2229, 0.2913, 0.2285], ["C", "4b", 0, 0.4152, 0.25], ["C", "4b", 0, 0.4644, 0.25], ["C", "4b", 0, 0.5561, 0.25], ["C", "4b", 0, 0.605, 0.25], ["C", "8c", 0.0917, 0.2865, 0.3121], ["C", "8c", 0.1084, 0.2431, 0.4128], ["C", "8c", 0.178, 0.4875, 0.2563], ["C", "8c", 0.1784, 0.4668, 0.7454], ["O", "8c", 0.0097, 0.1007, 0.5139], ["O", "8c", 0.043, 0.2419, 0.5707], ["O", "8c", 0.0775, 0.3207, 0.443], ["O", "8c", 0.1595, 0.3949, 0.2837], ["O", "8c", 0.1617, 0.3739, 0.7539], ["O", "8c", 0.1831, 0.2104, 0.3316]], "relaxed_in": "r²SCAN+rVV10", "starting_structure": "a measured one from the Crystallography Open Database"}, "ground_state": {"method": "r²SCAN+rVV10", "program": "dft", "energy_above_hull_meV_per_atom": 133, "magnetic_order": "none"}, "notes_on_the_results": {"notes": ["Electrons, whose edge lies at the zone-boundary point k = (0, 1, 0): 1.87 mₑ along c, 3.16 along a and 110 along b, with a harmonic mean of 3.48. Within the layers the mass runs from 1.87 mₑ along c to 3.16 along a, with a harmonic mean of 2.35. Their density-of-states mass, with all bands and valleys, is 3.09 mₑ. At the edge's own wavevector, the next band lies 0.75 eV higher. Among the states within 0.1 eV of the edge, that vertical distance falls to about 0.52 eV.", "Holes, whose edge lies at the zone-boundary point k = (0, 1, 0): 1.03 mₑ along c, 96 along a and over 44000 along b, with a harmonic mean of 3.07. Within the layers the mass runs from 1.03 mₑ along c to 96 along a, with a harmonic mean of 2.04, or 2.02 with the heavier counted as 50. Their density-of-states mass, with all bands and valleys, is 5.52 mₑ. At the edge's own wavevector, the next band lies 0.32 eV lower. Among the states within 0.1 eV of the edge, that vertical distance falls to about 0.27 eV."], "on_the_method": {"known_error": "We have no test on bands as narrow as its electrons' and holes', whose masses depend strongly on the functional, and whose real carriers often hop as small polarons."}}, "run_times": {"this_property": ["r²SCAN+rVV10 single point with band energies, 6 runs (76 atoms, 15 k-points): from 12 s (bands at 1 k-point) to 4.0 min (bands at 320 k-points) on 16 vCPUs (AMD EPYC), summing to 11 min.", "BoltzTraP2, band interpolation and Boltzmann transport (76 atoms, 5 bands, 285 irreducible k-points): 3 s on 4 vCPUs (AMD EPYC).", "Together these used 2.9 vCPU-hours."]}}